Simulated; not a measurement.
{"formula": "Y2W2Ge2C", "space_group": "C2/m", "property": "orbital make-up of the electronic states", "method": {"name": "r²SCAN, with Löwdin's projections of the states", "program": "our DFT code", "known_error": "In our tests on 61 crystals, our DFT code and VASP agreed within 0.05 eV on a centre and 1 point on a share nine times in ten, but another choice of orbitals often changes a share by 10 to 60% of itself, and typically moves a centre by 0.1 eV, or by 0.3 for an early metal's d and 0.7 for a metal's p."}, "notes": ["Our DFT code projects the states on free atoms' orbitals, made orthogonal by Löwdin's method, and our own script averages over energy, so counts and shares are approximate.", "A shell's centre is the mean energy of the middle 80% of its filled states, over all its element's atoms, and its marks are the means around their 10% and 90% points. Its count includes its share of the bonds, so a formally empty shell has one too.", "Energies are from the Fermi level, and states are counted down to −17 eV. A shell may have gaps between its marks, so its centre is a mean and needn't be a level. Weight in a distant band can pull a mark far out, and the centre too.", "Densities of states are of both spins, and are converged to about 5%, except beside narrow peaks and in dips. Those at the Fermi level are averaged over about 0.1 eV, so beside a steep edge they take in its tail.", "The rest of the states lies in shells that aren't named, such as most elements' outer s, or in no orbital, as between the atoms. Most metals' empty p shells aren't projected on, so their neighbours' counts and shares take in part of that weight.", "The d shell of Y is wide enough to take in part of the neighbours' states, so its weight in the filled states and at the Fermi level can be too high.", "These states are calculated without spin–orbit coupling, which would split W 5d."], "values": {"filled_shells": {"Y 4d": {"electrons_per_atom": 2.1, "centre_eV": null, "lower_mark_eV": null, "upper_mark_eV": -0.6}, "W 5d": {"electrons_per_atom": 5.0, "centre_eV": -2.96, "lower_mark_eV": -6.2, "upper_mark_eV": -0.9}, "Ge 4s": {"electrons_per_atom": 1.3, "centre_eV": -9.58, "lower_mark_eV": -10.9, "upper_mark_eV": -5.7}, "Ge 4p": {"electrons_per_atom": 3.0, "centre_eV": -3.51, "lower_mark_eV": -6.1, "upper_mark_eV": -1.5}, "C 2p": {"electrons_per_atom": 3.3, "centre_eV": -3.8, "lower_mark_eV": -5.2, "upper_mark_eV": -1.8}}, "states_at_the_fermi_level_per_eV_per_atom": 0.25, "mean_states_per_eV_per_atom_in_ranges_from_the_fermi_level": {"−1.5 to 0 eV": 0.42, "−0.3 to 0 eV": 0.26, "0 to 0.3 eV": 0.22, "0 to 1.5 eV": 0.5}, "shares_at_the_fermi_level_percent": {"W 5d": 54, "Y 4d": 28, "Ge 4p": 9, "C 2p": 3, "Ge 4s": 1, "the rest": 5}, "states_at_the_fermi_level_per_eV_per_atom_of_its_element": {"Y 4d": 0.25, "W 5d": 0.47, "Ge 4s": 0.01, "Ge 4p": 0.076, "C 2p": 0.059}}, "structure": {"cell": {"a": 11.038, "b": 3.866, "c": 7.148, "beta": 123.81}, "sites": [["Y", "4i", 0.4288, 0, 0.7089], ["W", "4i", 0.2055, 0, 0.0781], ["Ge", "4i", 0.1379, 0, 0.658], ["C", "2a", 0, 0, 0]], "relaxed_in": "r²SCAN", "starting_structure": "a calculated one from the Alexandria database"}, "ground_state": {"method": "r²SCAN", "program": "our DFT code", "energy_above_hull_meV_per_atom": 51, "magnetic_order": "none"}, "notes_on_the_results": {"notes": ["Part of Y 4d lies far down, among the s bands, which pull its lower mark down to −8.6 eV, and can pull its centre too, which comes out at −2.89 eV, so neither is given as a value.", "Within 1.5 eV of the Fermi level the density of states, per eV and atom and averaged over about 0.1 eV, is highest (0.72) at +1.25 eV. Within 1.5 eV of the Fermi level it is lowest (0.22) at +0.15 eV."]}, "run_times": {"this_property": ["Our DFT code, r²SCAN single point with density of states (7 atoms, 11×11×11 k-mesh, 19×19×19 k-mesh for the density of states): 61 s on 16 vCPUs (AMD EPYC)."]}}